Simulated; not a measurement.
{"formula": "Na2B2O4(OH)4·6H2O", "space_group": "P-1", "property": "Bader charges", "method": {"name": "r²SCAN+rVV10, with Bader's analysis of the density", "program": "our DFT code", "known_error": "In our tests on over 100 crystals, our DFT code's and VASP's mean charges of an element differed by 0.01 e in the median, and by about 0.3 e at most, in perchlorates, where our DFT code's match a calculation with all the electrons."}, "notes": ["Sites are numbered by element in the order of the structure's list, and are given only where an element's atoms differ by 0.05 e or more.", "A Bader charge is not an oxidation state: in a salt it's usually smaller, and in an alloy it also counts how the atoms share the space.", "Our own script averages the atoms' charges, and gives any maximum of the density on a bond between two like atoms of a non-metal or metalloid to those atoms.", "The remaining notes are on the crystal's structure and ground state.", "The gap in r²SCAN+rVV10 is typically 20 to 30% too narrow, by our tests."], "values": {"mean_charges_e": {"Na": 0.89, "H": 0.62, "B": 2.43, "O": -1.18}, "charges_of_unlike_sites_e": {"O1": -1.36, "O2": -1.29, "O3": -1.26, "O4": -1.28, "O5": -0.83, "O6": -0.82, "O7": -1.45}, "mean_basin_volumes_Å3": {"Na": 8.1, "H": 1.9, "B": 1.2, "O": 16.3}}, "structure": {"cell": {"a": 6.579, "b": 6.925, "c": 7.149, "alpha": 70.27, "beta": 79.7, "gamma": 65.02}, "sites": [["Na", "1a", 0, 0, 0], ["Na", "1d", 0.5, 0, 0], ["H", "2i", 0.009, 0.6703, 0.499], ["H", "2i", 0.0945, 0.1797, 0.2587], ["H", "2i", 0.1215, 0.5332, 0.2], ["H", "2i", 0.2453, 0.9262, 0.3313], ["H", "2i", 0.3337, 0.5916, 0.1596], ["H", "2i", 0.3342, 0.1288, 0.6463], ["H", "2i", 0.3187, 0.9005, 0.6795], ["H", "2i", 0.3178, 0.4698, 0.9212], ["B", "2i", 0.3087, 0.5089, 0.6305], ["O", "2i", 0.0642, 0.5975, 0.6321], ["O", "2i", 0.1877, 0.0509, 0.2115], ["O", "2i", 0.2017, 0.6126, 0.0975], ["O", "2i", 0.2844, 0.0163, 0.7429], ["O", "2i", 0.3672, 0.7094, 0.5354], ["O", "2i", 0.3884, 0.3647, 0.4969], ["O", "2i", 0.3962, 0.3866, 0.8241]], "relaxed_in": "r²SCAN+rVV10", "starting_structure": "a measured one from the Crystallography Open Database"}, "ground_state": {"method": "r²SCAN+rVV10", "program": "our DFT code", "energy_above_hull_meV_per_atom": 40, "magnetic_order": "none"}, "notes_on_the_results": {"notes": ["The remaining notes are on the crystal's structure and ground state.", "Its volume ends 6% smaller than in the measured structure from which it began. The calculation leaves out thermal and zero-point expansion."]}, "run_times": {"this_property": ["Our DFT code, r²SCAN+rVV10 single point with Bader charges (34 atoms, 150 k-points): 18 s on 16 vCPUs (AMD EPYC)."]}}